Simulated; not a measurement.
{"material": "amorphous Nb₆₃Si₂₉Ti₈ oxide", "family": "optical oxide films and glasses", "design": {"base": "Nb", "second": "Si", "second_percent": 29, "third": "Ti", "third_percent": 8, "fourth": null, "fourth_percent": 0}, "nominal_atomic_percent": {"Nb": 19.0, "O": 69.83, "Si": 8.75, "Ti": 2.41}, "method": "One cell of this glass, which learned potentials quenched from the melt and DFT then relaxed. One cell's values scatter about the glass's. Springs kept the hot anions from pairing. So fast a quench leaves more disorder than a real glass has, and the composition may really crystallise or unmix. VASP then calculated the cells in r²SCAN+rVV10 at one k-point, without spin. A cell counts as relaxed if no force is over 0.15 eV/Å. A learned potential proposes how the ions follow a strain or a field, and directions in which it slides are pinned. That can leave one cell's modulus a fifth too high. The moduli are Voigt's averages, an upper bound. Neighbours are counted within 1.32 times the cation's usual distance to its three nearest anions, and their means are over the cations. The mean bond length averages each kind of bond's median. The formation energy is from the elements' crystals and molecules, whose runs had their own cutoff and k-meshes, with no correction. The electrons' responses are plain r²SCAN's. The spectrum is of independent electrons on a finer mesh, with the empty bands raised by HSE06's shift. Tauc's line is fitted where α is 30,000 to 200,000 per cm, and no gap is given where it ends well below the cells' lowest transitions. The index is at 633 nm, from ε∞ in a finite field, with that spectrum's dispersion.", "check_against_measurements": {"summary": "Against measurements on dense films and bulk glasses of oxides and oxynitrides, this method's mean error, and its root-mean-square error in a change, were: density 1% low and 5% (45 cases); Young's modulus 18% low and 21% (29 cases); index 1% high and 3% (34 cases); dielectric constant κ 3% low and 37% (76 cases); Tauc gap 13% low and 23% (31 cases, and 1 with no value). Over amorphous materials of all sorts, they were 1% high and 2% for 50 bond lengths, and 1% high and 13% for 53 coordination numbers. No formation energy or thermal conductivity was compared.", "properties": {"density": {"bar": "met", "least_change_taken_as_resolved": "12%"}, "Young's modulus": {"bar": "missed, with an error in a change of 21% (23% among films), against a bar of 11% and 64% for predicting no change", "least_change_taken_as_resolved": "26%"}, "refractive index": {"bar": "missed, with an error in a change of 4.1% among films, against a bar of 3.5% and 19% for predicting no change", "least_change_taken_as_resolved": "7%"}, "dielectric constant κ": {"bar": "missed, with an error in a change of 37% (45% among films), against a bar of 15% and 90% for predicting no change", "least_change_taken_as_resolved": "57%"}, "Tauc gap": {"bar": "missed, with an error in a change of 23%, against a bar of 9% and 39% for predicting no change", "least_change_taken_as_resolved": "26%"}, "mean bond length": {"bar": "missed, with an error in a change of 2.7% among films, against a bar of 2% and 22% for predicting no change", "least_change_taken_as_resolved": "4%"}, "mean coordination number": {"bar": "missed, with an error in a change of 13% (15% among films), against a bar of 10% and 69% for predicting no change", "least_change_taken_as_resolved": "17%"}}}, "atoms_in_the_cell": {"Nb": 20, "O": 72, "Si": 9, "Ti": 2}, "density_g_per_cm3": 3.758, "mean_coordination": 5.065, "mean_bond_length_angstrom": 1.863, "formation_energy_ev_per_atom": -2.888, "static_dielectric_constant": 21.149, "refractive_index": 2.023, "tauc_gap_ev": 4.177, "electronic_dielectric_constant": 3.899, "hse06_gap_between_levels_at_gamma_ev": 4.351, "failures": ["It gave no elastic constants. They came out unstable, which this method's noise can cause."], "structure_from_the_learned_potential": {"cubic_cell_side_angstrom": 11.416, "positions_angstrom": {"Nb": [[1.707, 5.835, 0.752], [5.938, 0.401, 9.228], [6.032, 2.683, 0.834], [7.713, 5.926, 6.769], [3.27, 8.5, 6.719], [4.062, 4.669, 9.825], [0.725, 7.828, 3.914], [5.094, 8.372, 9.711], [11.162, 5.269, 6.321], [6.714, 1.019, 3.97], [2.559, 2.065, 11.411], [6.543, 9.411, 5.84], [9.833, 9.918, 4.204], [11.311, 3.067, 1.276], [9.174, 0.576, 1.954], [10.595, 0.366, 7.205], [3.109, 1.898, 3.282], [8.403, 3.083, 5.61], [1.415, 10.75, 1.699], [5.406, 2.712, 7.121]], "O": [[3.419, 2.402, 9.889], [4.376, 6.505, 9.922], [8.344, 9.536, 5.268], [9.433, 1.637, 6.453], [7.776, 5.175, 4.977], [3.326, 6.668, 1.139], [0.651, 2.473, 11.099], [10.045, 3.99, 5.433], [2.173, 0.227, 0.126], [3.049, 10.271, 6.864], [5.006, 4.223, 8.28], [6.881, 8.108, 10.108], [10.794, 10.969, 5.407], [2.67, 11.391, 2.834], [2.646, 4.358, 0.063], [4.862, 8.17, 7.798], [7.672, 2.98, 3.895], [1.01, 7.05, 2.304], [4.959, 1.612, 3.607], [7.656, 11.132, 9.494], [8.339, 5.234, 2.08], [6.471, 10.424, 7.253], [2.864, 5.193, 6.291], [3.846, 6.095, 4.144], [7.146, 1.206, 1.993], [9.237, 7.767, 9.163], [4.827, 10.238, 9.458], [0.271, 8.567, 9.278], [0.474, 9.64, 3.247], [2.394, 4.657, 8.824], [7.335, 5.991, 8.664], [9.292, 10.107, 2.367], [8.345, 6.069, 11.057], [4.543, 8.7, 0.104], [5.753, 1.141, 10.906], [2.381, 7.734, 8.218], [6.213, 6.683, 3.419], [2.18, 9.086, 1.128], [8.937, 0.809, 0.081], [10.083, 9.971, 7.758], [3.205, 2.746, 7.065], [7.678, 3.446, 0.286], [4.608, 0.924, 7.541], [10.326, 8.071, 4.424], [1.007, 0.771, 7.382], [6.671, 1.738, 5.8], [0.71, 4.649, 1.87], [9.95, 2.302, 2.345], [9.493, 6.21, 6.799], [7.012, 7.541, 6.32], [11.165, 0.203, 1.561], [10.0, 0.873, 8.996], [1.588, 2.246, 2.1], [5.276, 3.933, 11.055], [8.646, 0.45, 3.915], [5.118, 4.044, 5.546], [3.997, 2.158, 1.354], [9.841, 10.045, 10.372], [0.332, 6.234, 7.915], [5.885, 3.907, 2.288], [4.811, 8.34, 5.216], [2.983, 3.638, 4.047], [2.085, 8.146, 5.25], [0.77, 3.762, 6.932], [10.112, 4.239, 0.306], [7.427, 3.882, 7.027], [4.217, 8.399, 2.765], [6.151, 10.686, 4.413], [6.526, 2.079, 8.504], [1.177, 6.547, 10.5], [0.502, 6.033, 4.886], [2.694, 1.1, 5.069]], "Si": [[2.299, 4.073, 7.341], [9.13, 0.065, 10.089], [3.751, 4.72, 4.997], [8.613, 4.755, 0.547], [4.816, 7.359, 3.857], [3.574, 8.274, 1.293], [10.18, 9.081, 9.116], [1.045, 7.188, 8.983], [7.992, 6.949, 9.771]], "Ti": [[7.031, 4.978, 3.272], [2.784, 0.82, 6.782]]}}, "structure_relaxed_by_dft": {"cubic_cell_side_angstrom": 11.406, "positions_angstrom": {"Nb": [[1.644, 5.784, 0.746], [5.954, 0.393, 9.197], [6.021, 2.65, 0.843], [7.723, 5.905, 6.775], [3.269, 8.485, 6.682], [4.049, 4.658, 9.834], [0.698, 7.813, 3.89], [5.067, 8.357, 9.678], [11.163, 5.256, 6.292], [6.683, 0.978, 4.011], [2.554, 2.054, 11.38], [6.524, 9.389, 5.909], [9.809, 9.937, 4.223], [11.29, 2.955, 1.309], [9.124, 0.628, 1.966], [10.595, 0.4, 7.218], [3.114, 1.903, 3.285], [8.394, 3.08, 5.587], [1.378, 10.755, 1.718], [5.405, 2.737, 7.118]], "O": [[3.412, 2.363, 9.85], [4.373, 6.493, 9.88], [8.303, 9.542, 5.261], [9.398, 1.622, 6.451], [7.819, 5.152, 4.977], [3.26, 6.633, 1.141], [0.639, 2.426, 11.094], [10.049, 3.966, 5.42], [2.168, 0.216, 0.145], [3.064, 10.26, 6.83], [5.007, 4.224, 8.272], [6.844, 8.073, 10.124], [10.791, 10.983, 5.393], [2.652, 11.381, 2.83], [2.634, 4.33, 0.033], [4.906, 8.213, 7.731], [7.623, 2.969, 3.893], [0.931, 7.034, 2.26], [4.95, 1.624, 3.607], [7.683, 11.139, 9.507], [8.348, 5.208, 2.098], [6.516, 10.458, 7.293], [2.875, 5.209, 6.282], [3.828, 6.093, 4.108], [7.111, 1.181, 2.008], [9.213, 7.798, 9.178], [4.849, 10.231, 9.447], [0.275, 8.56, 9.231], [0.449, 9.641, 3.228], [2.396, 4.628, 8.811], [7.348, 5.975, 8.667], [9.332, 10.166, 2.355], [8.376, 6.044, 11.053], [4.46, 8.668, 0.057], [5.779, 1.149, 10.889], [2.435, 7.75, 8.24], [6.219, 6.664, 3.425], [2.14, 9.078, 1.162], [8.961, 0.865, 0.085], [10.073, 9.995, 7.752], [3.228, 2.757, 7.022], [7.658, 3.438, 0.289], [4.61, 0.934, 7.542], [10.313, 8.087, 4.458], [1.029, 0.777, 7.381], [6.657, 1.724, 5.804], [0.699, 4.587, 1.863], [9.861, 2.341, 2.422], [9.512, 6.182, 6.825], [7.036, 7.525, 6.327], [11.17, 0.387, 1.602], [10.026, 0.914, 8.998], [1.606, 2.276, 2.104], [5.259, 3.911, 11.047], [8.601, 0.446, 3.952], [5.143, 4.076, 5.516], [3.993, 2.142, 1.349], [9.886, 10.076, 10.372], [0.4, 6.239, 7.851], [5.879, 3.898, 2.285], [4.809, 8.303, 5.198], [2.98, 3.636, 4.055], [2.076, 8.155, 5.213], [0.777, 3.741, 6.901], [10.119, 4.173, 0.332], [7.415, 3.87, 7.013], [4.23, 8.379, 2.721], [6.093, 10.66, 4.473], [6.534, 2.082, 8.492], [1.176, 6.526, 10.464], [0.501, 6.026, 4.843], [2.687, 1.104, 5.063]], "Si": [[2.304, 4.071, 7.316], [9.152, 0.098, 10.091], [3.755, 4.731, 4.982], [8.627, 4.726, 0.562], [4.816, 7.348, 3.83], [3.523, 8.241, 1.275], [10.179, 9.094, 9.11], [1.071, 7.185, 8.957], [7.986, 6.942, 9.782]], "Ti": [[7.028, 4.953, 3.282], [2.795, 0.809, 6.777]]}}, "run_times": ["melt and quench on the learned potential PET-MAD-S 1.6 (with VASP's single points, to correct its pressure), 6 runs (96 to 103 atoms): 7,867 to 10,096 s each on 4 vCPUs (AMD EPYC).", "r²SCAN+rVV10 relaxation in VASP, 6 runs (96 to 103 atoms): 541 to 1,697 s each on 16 vCPUs (AMD EPYC, Intel Xeon).", "r²SCAN response to a field in VASP, 4 runs (96 to 103 atoms): 1,957 to 4,944 s each on 16 vCPUs (AMD EPYC, Intel Xeon).", "r²SCAN response to a field in VASP (again, by damped steps, as the Born charges had missed their sum rule), 4 runs (96 to 103 atoms): 2,592 to 6,357 s each on 16 vCPUs (AMD EPYC, Intel Xeon).", "r²SCAN+rVV10 force constants in VASP, 4 runs (96 to 103 atoms): 453 to 1,666 s each on 16 vCPUs (AMD EPYC, Intel Xeon).", "r²SCAN+rVV10 elastic constants in VASP, 4 runs (96 to 103 atoms): 841 to 2,942 s each on 16 vCPUs (AMD EPYC, Intel Xeon).", "HSE06 levels in VASP, 4 runs (96 to 103 atoms): 221 to 410 s each on 16 vCPUs (AMD EPYC, Intel Xeon).", "r²SCAN optical spectrum in VASP, 4 runs (96 to 103 atoms): 1,117 to 2,119 s each on 16 vCPUs (AMD EPYC).", "r²SCAN+rVV10 elastic constants in VASP, with no result, 2 runs: 1,273 to 1,689 s each on 16 vCPUs (AMD EPYC, Intel Xeon)."]}